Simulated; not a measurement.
{"title": "Diffusion of Be through Ti₂AlN, by Al vacancies", "series": ["Be in conducting nitrides, on a metal's site", "Guests in Ti₂AlN, on the Al site"], "method": "Plane-wave PAW DFT in our DFT code, in a neutral periodic cell of the ideal crystal, of fixed size, at 0 K, with no zero-point energy or spin–orbit coupling. The learned potential PET-OMat-S 1.0 proposed starting structures, and gives none of the values. r²SCAN relaxed them with quicker settings: a 2×2×2 k-mesh, a smearing of 0.2 eV, coarser grids, larger cores for a host's late metals, and plane waves that fade out around 390 eV. r²SCAN's energies are single points at those structures, on a 6×6×5 mesh (interpolated from a coarser one) with that cutoff at 510 eV and a search for lower electronic and magnetic states, and are extrapolated from a smearing of 0.1 eV to none. PBEsol, RPBE and optB86b-vdW gave single points on the coarse mesh, with spin only where r²SCAN has moments and with those structures stretched to each one's own lattice, and take r²SCAN's correction for the mesh.", "search": "The potential found 11 forms and tried 47 paths between them. r²SCAN then made 12 relaxations, screened the saddles that could matter by single points, and made 5 climbing-image elastic bands, from bent starts. No saddle's vibrations were calculated. The search allows one vacancy, within 5.9 Å of the guest, and at most one host atom on a wrong site, so it leaves out clusters of vacancies. This is diffusion through the perfect lattice, while in a real film grain boundaries are often much faster.", "definitions": "The migration barrier is the highest saddle of the lowest path found on which the guest can travel without end, over the defect's lowest form. The pair has to travel as a whole, so the vacancy must also get round the guest, or leave it and come back. A binding energy is positive where the two attract. The activation energies are the highest saddle over the lone guest on its site, with and without the cost of making the vacancy, and hold at low temperature while few guests are paired. But where a vacancy costs less than the binding energy, most guests on these sites are paired in equilibrium, so the one with equilibrium vacancies counts from the pair, and equals the migration barrier. Clusters aren't allowed for. A guest that prefers another sort of site has to pay that difference too. A removed host atom joins its own pure element (hexagonal close-packed Ti; face-centred cubic Al; N₂ gas), so energies for different sites aren't for one equilibrium. A relaxation volume is by how much the defect would swell the crystal at a fixed shape (which the bulk modulus also assumes), and directions are on the conventional cell's three axes.", "known_errors": "Against measurements, the main method's activation energies with equilibrium vacancies, taken at a pure element's chemical potential or midway between the two and not at these records' narrower limits, were 51% off on average (2.25 eV, and at worst 101% too high, for Mo in MoSi₂) for 10 cases in TiC, ZrC, NbC, NiAl, MoSi₂, TiSi₂, CoSi₂ and TiN, and 9 were too high. That misses our mark for the values. The other functionals erred alike. The cell's size and the search's limits explain a part. The rest, which wasn't tested, is probably that real samples are off stoichiometry, and diffuse by clusters of defects or along boundaries. So diffusion in a real film may be many decades faster. The barrier wasn't checked apart from the other terms. In tests, a final mesh 1.6 times as dense moved 9 barriers by 0.01 eV on average (0.4% of their size, and 0.03 eV at most), and 21 vacancies' formation energies by 0.03 eV on average (1.4% of their size, and 0.13 eV at most). Cells of twice the size moved 14 barriers by 0.09 eV on average (3.0% of their size, and 0.39 eV at most), and 12 vacancies' formation energies by 0.07 eV on average (2.3% of their size, and 0.29 eV at most). VASP in our DFT code's place moved 7 barriers by 0.01 eV on average (0.3% of their size, and 0.02 eV at most), and 4 vacancies' formation energies by 0.01 eV on average (0.3% of their size, and 0.02 eV at most). The search can miss a lower path or form. Of 53 routes that a test searched again, twice as hard and with other potentials, 4 ended with a saddle or a resting form over 0.1 eV lower, and 2 with one that much higher, by up to 23% of the barrier. Binding energies are less sure in proportion. The denser mesh moved 7 of them by 0.03 eV on average (9% of their size, and 0.06 eV at most), and the larger cells moved 10 by 0.04 eV (10%, and 0.14 eV at most).", "host": {"name": "Ti₂AlN", "structure": "layered MAX phase", "space_group": "P6_3/mmc (194)", "r²SCAN lattice constants, Å": [2.977, 2.977, 13.621], "r²SCAN bulk modulus, GPa": 167, "supercell": "128 sites, at least 11.91 Å from their images", "formation energy, eV per atom": {"r²SCAN": -1.3, "PBEsol": -1.29, "RPBE": -1.07, "optB86b-vdW": -1.28}, "r²SCAN mean Bader charges, e": {"Ti": 1.36, "Al": -0.84, "N": -1.88}}, "values": {"migration barrier, eV": {"r²SCAN": 0.79, "PBEsol": 0.79, "RPBE": 0.72, "optB86b-vdW": 0.75}, "vacancy's formation energy, eV": {"against pure Al": {"r²SCAN": 3.28, "PBEsol": 3.17, "RPBE": 2.95, "optB86b-vdW": 3.13}}, "activation energy with equilibrium vacancies, eV": {"against pure Al": {"r²SCAN": 4.09, "PBEsol": 4.0, "RPBE": 3.71, "optB86b-vdW": 3.92}}, "binding energy of the lowest pair, eV": {"r²SCAN": -0.02, "PBEsol": -0.04, "RPBE": -0.04, "optB86b-vdW": -0.04}, "activation energy at a fixed concentration of vacancies, eV": {"r²SCAN": 0.82, "PBEsol": 0.83, "RPBE": 0.76, "optB86b-vdW": 0.79}, "r²SCAN binding energy of a pair 5.16 Å apart, eV": -0.02, "the path's highest hop that moves the guest": {"in which": "the guest moves 3.19 Å", "its top over the lowest pair, eV": {"r²SCAN": 0.76, "PBEsol": 0.73, "RPBE": 0.68, "optB86b-vdW": 0.7}}, "directions": "That barrier is for travel within the (0 0 1) plane or any equivalent. No way in all three dimensions was established. A vacancy that goes further than 5.9 Å from the guest wasn't tried, and might open more directions at that barrier.", "agreement": "r²SCAN, PBEsol, RPBE and optB86b-vdW put the migration barrier from 0.72 to 0.79 eV, a spread of 9% of r²SCAN's value."}, "rates": {"about": "Each is log₁₀ of a rate in s⁻¹, as ν exp(−E/kT) with that functional's energy. ν is 4 THz, the frequency in a sine-shaped well of the limiting hop's r²SCAN height, length and mass. That leaves out the entropy and the number of equivalent hops, which can add two or more decades, and an error of 0.1 eV is 0.75 decades at 400 °C.", "one pair's passages over the highest saddle": {"100 °C": {"r²SCAN": 1.9, "PBEsol": 2.0, "RPBE": 2.8, "optB86b-vdW": 2.5}, "400 °C": {"r²SCAN": 6.7, "PBEsol": 6.7, "RPBE": 7.2, "optB86b-vdW": 7.0}, "800 °C": {"r²SCAN": 8.9, "PBEsol": 8.9, "RPBE": 9.2, "optB86b-vdW": 9.1}}}, "the lowest form, in r²SCAN": {"form": "The guest is on a site of Al, 0.0 Å from its centre. Empty site: Al (5.2 Å from the guest).", "guest's nearest atoms' distances, Å": {"Ti": [2.8, 2.8, 2.8, 2.8, 2.81, 2.81], "Al": [2.91, 2.92, 2.93, 2.93, 2.95, 2.95]}, "guest's Bader charge, e": -0.5, "guest's Bader volume, Å³": 14.8, "guest's moment, μB": 0.0, "relaxation volume, Å³": -3.1, "atoms around the guest (x y z from it, Å)": "Ti -1.47 -0.85 -2.22; Ti -1.47 -0.85 2.22; Ti 1.47 -0.85 2.23; Ti 0.00 1.70 -2.23; Ti 1.48 -0.85 -2.23; Ti 0.00 1.70 2.23; Al 1.45 -2.53 0.00; Al -1.47 2.52 0.00; Al 2.93 0.00 0.00; Al 1.47 2.54 0.00; Al -1.49 -2.55 0.00; Al -2.95 -0.01 0.00"}, "the highest saddle, in r²SCAN": {"on a hop in which": "an atom of Al moves 2.95 Å", "that atom's nearest atoms' distances, Å": {"Al": [2.54, 2.78], "Ti": [2.63, 2.63, 2.97, 2.98, 3.02, 3.02]}, "guest's nearest atoms' distances, Å": {"Ti": [2.76, 2.76, 2.78, 2.78, 2.85, 2.85], "Al": [2.84, 2.86, 2.9, 2.95, 3.03]}, "guest's moment, μB": 0.0, "relaxation volume, Å³": -0.9, "atoms around the guest (x y z from it, Å)": "Ti 1.38 -0.89 2.22; Ti 1.38 -0.89 -2.22; Ti -0.10 1.66 2.22; Ti -0.09 1.66 -2.22; Al 2.84 -0.02 0.00; Ti -1.60 -0.90 -2.18; Ti -1.60 -0.91 2.18; Al 1.37 2.51 0.00; Al -1.58 2.43 0.00; Al 1.42 -2.59 0.00; Al -1.35 -2.71 0.00"}, "path": {"about": "Energies here are r²SCAN's with the quicker settings, over form A, which is the lowest with the final ones. These hops can be repeated without end, and each round advances the guest by 2.58 Å along [1 2 0] on average.", "forms": {"A": {"energy, eV": 0.0, "form": "The guest is on a site of Al, 0.0 Å from its centre. Empty site: Al (5.2 Å from the guest)."}, "B": {"energy, eV": 0.05, "form": "The guest is on a site of Al, 0.11 Å from its centre. Empty site: Al (3.1 Å from the guest)."}}, "hops": [{"from": "A", "to": "B", "in which": "an atom of Al moves 2.95 Å", "top, eV": 0.78}, {"from": "B", "to": "B", "in which": "the guest moves 3.19 Å", "top, eV": 0.74}, {"from": "B", "to": "B", "in which": "an atom of Al moves 2.77 Å", "top, eV": 0.35}, {"from": "B", "to": "A", "in which": "an atom of Al moves 2.95 Å", "top, eV": 0.78}]}, "run_times": ["r²SCAN relaxation of the perfect supercell, in our DFT code (128 atoms): 70 s on 16 vCPUs (AMD EPYC).", "r²SCAN single points at the full cutoff, on the fine mesh with a search for lower electronic states, and on the coarse mesh, in our DFT code, 2 runs (127 to 128 atoms): 373 to 1,413 s each on 32 vCPUs (AMD EPYC).", "single points in PBEsol, RPBE, optB86b-vdW, in our DFT code, 2 runs (127 to 128 atoms): 147 to 1,229 s each on 8 vCPUs (AMD EPYC).", "relaxations of a reference crystal or molecule in each functional, in our DFT code, 10 runs (1 to 8 atoms): 6 to 39 s each on 8 vCPUs (AMD EPYC, Intel Xeon).", "a search for forms and paths with the learned potential PET-OMat-S 1.0, which only proposes structures (127 atoms): 752 s on 8 vCPUs (AMD EPYC).", "a stretch of the search for the lowest path, which is many r²SCAN relaxations and elastic bands, in our DFT code (127 atoms): 147 s on one H100.", "r²SCAN single points at the full cutoff, on the fine mesh with a search for lower electronic states, and on the coarse mesh, in our DFT code, 7 runs (127 to 128 atoms): 39 to 93 s each on one H100.", "single points in PBEsol, RPBE, optB86b-vdW, in our DFT code, 2 runs (127 to 128 atoms): 24 to 110 s each on one H100.", "a search for single sites' forms with the learned potential PET-OMat-S 1.0, which only proposes structures, 2 runs (127 to 128 atoms): 66 to 326 s each on 4 vCPUs (AMD EPYC).", "r²SCAN relaxations of one site, in our DFT code, 2 runs (127 to 128 atoms): 111 to 142 s each on 8 vCPUs (AMD EPYC, AMD EPYC 9755)."]}